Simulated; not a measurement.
{"subject": "2H-MoTe₂ with As on 1.56% of the Te sites (4.1×10²⁰ cm⁻³)", "series": ["Dopants on 1.56% of the Te sites of 2H-MoTe₂ (4.1×10²⁰ cm⁻³)", "As on Te in 2H-MoTe₂"], "host": {"name": "2H-MoTe₂", "space_group": "P6_3/mmc", "conventional_vectors_ang": {"a": [3.542, 0.0, 0.0], "b": [-1.771, 3.068, 0.0], "c": [0.0, 0.0, 14.181]}, "about": "Its lattice was relaxed beforehand in our DFT code, with r²SCAN+rVV10. It's the bulk layered crystal, and not a monolayer. Where the cell has several layers, only one holds a dopant.", "conduction_edge_at": "0.58 of the way from Γ to K", "valence_edge_at": "Γ"}, "cell": {"about": "One neutral dopant in a periodic cell with the undoped lattice, so the dopants form an ordered array, all of them substitutional, with no pairs, clusters or compensating defects. It doesn't show whether so much can be dissolved, or how much of it would be active in a real sample. In particular, one neutral dopant can't form a negative DX centre by taking another's electron.", "formula": "Mo32Te63As", "nearest_dopants_apart_ang": 14.2, "vectors_ang": [[7.084, -12.271, 0.0], [-7.084, -12.271, 0.0], [0.0, 0.0, -14.181]]}, "structure": {"method": "r²SCAN+rVV10 in VASP 6.6.1 (our patched build), on a k-mesh of 3×3×3, through Γ, with our own optimiser. PBEsol first relaxed 6 starts with no symmetry in a cell of 72 atoms: the dopant on its site, with its neighbours moved out or in, with a bond broken in either of two ways, and shaken. r²SCAN+rVV10 then relaxed the lowest few there, each with the symmetry that it nearly had, and the best once more with no symmetry and a bond stretched. The lowest, and up to three others that might be lower at this concentration, were then relaxed in this cell. A form with less symmetry is taken only if it's lower by about 0.03 eV. In r²SCAN+rVV10, a dopant whose valence differs from the replaced atom's began with a moment, and unless one is given lost it, or was lower without it. A hybrid's own relaxation, which wasn't run, might trap a carrier that this leaves free.", "site": "Te site, beside 3 Mo", "point_group": "3m", "keeps_the_site's_symmetry": true, "dopant's_move_ang": 0.23, "bonds_ang": ["Mo 2.533", "Mo 2.533", "Mo 2.533"], "moment_bohr_magnetons": 0.39, "the_replaced_atom's_bonds_ang": ["Mo 2.722", "Mo 2.722", "Mo 2.722"], "atoms_near_the_dopant_ang": ["As 0.000 0.000 0.000", "Mo 0.000 1.995 1.561", "Mo -1.728 -0.997 1.561", "Mo 1.728 -0.997 1.561", "Te 0.000 0.000 3.413", "Te -1.756 -3.040 -0.236", "Te 1.755 3.040 -0.236", "Te 1.756 -3.040 -0.236", "Te 3.511 0.000 -0.236", "Te -1.755 3.040 -0.236", "Te -3.511 0.000 -0.236"]}, "lattice_strain": {"no_result": "It's left out, as this cell's k-mesh is too coarse. "}, "bands": {"method": "Each method is a self-consistent run in VASP 6.6.1 (our patched build) on the structure above, with a Gaussian smearing of 0.08 eV and no spin–orbit coupling. Our own script unfolds its orbitals by projecting them on the host's Bloch states. A doped cell's band edge is where most of the weight of the host's edge state has gone, so the dopant's own states may lie in the gap beyond it. Where the dopant splits degenerate states, an edge or valley is the mean of those that fold onto one k-point of the cell. Changes are from the same cell with no dopant, and an edge's own shift is against the mean potential at the cores of the host's atoms beyond the dopant's neighbours. A share on an atom is that of the weight within all the atoms' spheres. Carriers count as free where over half of their orbital (or 35%, if that gives a whole number of them) lies on the host's few states nearest the edge, or nearly all on its nearest dozen, and the edge itself holds some. Two filled orbitals that share one such state evenly count as one. The plane waves reach 330 eV, with the PAW files As_GW, Mo_sv and Te_GW. The undoped host's Fermi surface for that many carriers comes from fine k-meshes of its primitive cell, in the same method, at 0 K, and gives the rigid bands' values. The unfolded band's shift and slope at 2 pairs of k-points then give the values with the dopant, and those with the same carriers in a uniform background in its place. Those points lie away from the array's Bragg planes, on HSE06's surface for the nearest of 0.5, 1, 2 or 3 carriers in the cell. An ordered array also slows an orbital just by mixing in the host's states that it folds nearby, as a random alloy wouldn't. So the slope is divided by that which the same mixture of up to 14 of the nearest would have in the rigid bands. The Fermi level and the edges keep the array's repulsion between those states, except among nearly level ones, whose mean is taken. The optical mass is ne²/ε₀ωp², with ωp unscreened, so a measured plasma edge lies lower by about √ε∞. It has no enhancement by phonons. None of these functionals has the carriers' dynamical screening, which narrows a real doped crystal's gap, and only the hybrid has part of their exchange. The absorption edge is the lowest vertical transition that the carriers don't block, whether or not it's allowed, with no excitons or band tails. The band that holds no carriers is taken to shift as its edge does.", "known_error": "The masses missed our check against measured plasma energies: for 10 pairs of host and dopant, HSE06's median error was 32%, and the meta-GGAs' 19 to 34%. In HSE06, Mo in In₂O₃ got no mass, and counts as a miss. P in Ge was within 1%, Sn in In₂O₃ about 10% too light, C in GaAs 45% too heavy, and Nb in SrTiO₃ 65% too light. Two labs' masses for Al in ZnO themselves differ by a factor of 1.8. The rise of the absorption edge, or of the Fermi level over the valence edge, missed our check: for 10 donors in oxides and GaN, HSE06's was always above the measured one, by a median of 0.24 eV, or 82%, and the meta-GGAs' by 0.23 to 0.29 eV. It had the right order in 39 of the 41 pairs of one lab's samples that differ by over 0.05 eV. The gap's narrowing by carriers missed our check: for Si in β-Ga₂O₃ and Zn in GaAs, HSE06 gave only about 12% of that inferred from measurements, and the meta-GGAs about 5%. In our tests on F in ZnO and Al in Si, a cutoff of 620 eV with finer grids moved the meta-GGAs' change of gap, Fermi level and mass by at most 1%. For Al in 54 atoms of Si, a finer k-mesh moved HSE06's by 3%, 1% and under 1%. The array's shape matters. For 147 dopants in two shapes of cell, scaled to one concentration, r²SCAN's change of gap differed by a median of 0.012 eV (28% of it), and for one in ten by over 0.04 eV, or more than its own size. Between two shapes of cell, for 120 donors and acceptors in r²SCAN, the dopant's effect on the Fermi level differed by a median of 0.006 eV (2% of its depth), and for one in ten by over 0.04 eV (9%). Its effect on the mass differed by under 4% of the mass for nine in ten. ", "r²SCAN, a meta-GGA": {"k_mesh": "3×3×3, through Γ", "spin": "It was started with a moment, and the array's moments are all parallel. An edge's level is the two spins' mean.", "outcome": "Each dopant gives 1 free hole to the host's valence band, or 4.1×10²⁰ cm⁻³.", "undoped_gap_eV": 0.878, "gap_change_eV": -0.058, "conduction_edge": {"shift_eV": 0.022, "weight_kept_percent": 98, "on_the_dopant_percent": 0.2, "minority_spin_over_majority_eV": 0.004}, "valence_edge": {"shift_eV": 0.081, "weight_kept_percent": 84, "on_the_dopant_percent": 3.7, "split_in_the_minority_spin_between": [{"shift_eV": -0.319, "weight_percent": 14}, {"shift_eV": 0.1, "weight_percent": 84}], "minority_spin_over_majority_eV": 0.039}, "next_valleys": [{"band": "conduction", "at": "K", "from_the_edge_when_undoped_eV": 0.139, "change_eV": -0.019}, {"band": "valence", "at": "K", "from_the_edge_when_undoped_eV": 0.071, "change_eV": 0.052}], "free_holes": {"undoped_in_a_uniform_background": {"gap_change_eV": 0.004, "fermi_level_below_the_valence_edge_eV": 0.12, "optical_mass_in_electron_masses": 1.3, "unscreened_plasma_energy_eV": 0.656}, "undoped_with_rigid_bands": {"fermi_level_below_the_valence_edge_eV": 0.121, "optical_mass_in_electron_masses": 1.29, "optical_mass_by_axis": {"across c": 1.07}, "unscreened_plasma_energy_eV": 0.657, "states_at_the_fermi_level_per_eV_cm3": 7.3e+21}, "rigid_bands'_change_with_spin_orbit_coupling": {"fermi_level's_depth_eV": -0.017, "optical_mass_percent": -10}}, "notes": ["We couldn't follow the unfolded band at the sampled k-points, where the dopant mixes strongly with it or another band crosses it, so it's given no Fermi level or mass."]}, "TASK, a meta-GGA made for band gaps": {"k_mesh": "3×3×3, through Γ", "spin": "It was started with a moment, and the array's moments are all parallel. An edge's level is the two spins' mean.", "outcome": "Each dopant gives 1 free hole to the host's valence band, or 4.1×10²⁰ cm⁻³.", "undoped_gap_eV": 1.085, "gap_change_eV": -0.065, "conduction_edge": {"shift_eV": 0.023, "weight_kept_percent": 98, "on_the_dopant_percent": 0.2, "minority_spin_over_majority_eV": 0.005}, "valence_edge": {"shift_eV": 0.088, "weight_kept_percent": 85, "on_the_dopant_percent": 3.7, "split_in_the_minority_spin_between": [{"shift_eV": -0.344, "weight_percent": 13}, {"shift_eV": 0.108, "weight_percent": 85}], "minority_spin_over_majority_eV": 0.041}, "next_valleys": [{"band": "conduction", "at": "K", "from_the_edge_when_undoped_eV": 0.027, "change_eV": -0.02}, {"band": "valence", "at": "K", "from_the_edge_when_undoped_eV": 0.038, "change_eV": 0.057}], "free_holes": {"undoped_in_a_uniform_background": {"gap_change_eV": 0.002, "fermi_level_below_the_valence_edge_eV": 0.114, "absorption_edge's_rise_eV": 0.082, "optical_mass_in_electron_masses": 1.1, "unscreened_plasma_energy_eV": 0.714}, "undoped_with_rigid_bands": {"fermi_level_below_the_valence_edge_eV": 0.113, "absorption_edge's_rise_eV": 0.078, "optical_mass_in_electron_masses": 1.09, "optical_mass_by_axis": {"across c": 0.924, "along c": 1.71}, "unscreened_plasma_energy_eV": 0.716, "states_at_the_fermi_level_per_eV_cm3": 6.9e+21}}, "notes": ["We couldn't follow the unfolded band at the sampled k-points, where the dopant mixes strongly with it or another band crosses it, so it's given no Fermi level or mass."]}, "LAK, a meta-GGA made for gaps and bonding": {"k_mesh": "3×3×3, through Γ", "spin": "It was started with a moment, and the array's moments are all parallel. An edge's level is the two spins' mean.", "outcome": "Each dopant gives 1 free hole to the host's valence band, or 4.1×10²⁰ cm⁻³.", "moment_bohr_magnetons": {"cell": 0.8, "in_the_dopant's_sphere": 0.07, "in_its_neighbours'": 0.28}, "undoped_gap_eV": 0.942, "gap_change_eV": -0.063, "conduction_edge": {"shift_eV": 0.022, "weight_kept_percent": 98, "on_the_dopant_percent": 0.2, "minority_spin_over_majority_eV": 0.012}, "valence_edge": {"shift_eV": 0.086, "weight_kept_percent": 81, "on_the_dopant_percent": 3.5, "split_in_the_minority_spin_between": [{"shift_eV": -0.299, "weight_percent": 16}, {"shift_eV": 0.142, "weight_percent": 81}], "minority_spin_over_majority_eV": 0.113}, "next_valleys": [{"band": "conduction", "at": "K", "from_the_edge_when_undoped_eV": 0.171, "change_eV": -0.016}, {"band": "valence", "at": "K", "from_the_edge_when_undoped_eV": 0.025, "change_eV": 0.062}], "free_holes": {"undoped_in_a_uniform_background": {"gap_change_eV": 0.0, "fermi_level_below_the_valence_edge_eV": 0.106, "optical_mass_in_electron_masses": 1.13, "unscreened_plasma_energy_eV": 0.703}, "undoped_with_rigid_bands": {"fermi_level_below_the_valence_edge_eV": 0.104, "optical_mass_in_electron_masses": 1.13, "optical_mass_by_axis": {"across c": 0.964, "along c": 1.71}, "unscreened_plasma_energy_eV": 0.704, "states_at_the_fermi_level_per_eV_cm3": 7.1e+21}}, "notes": ["We couldn't follow the unfolded band at the sampled k-points, where the dopant mixes strongly with it or another band crosses it, so it's given no Fermi level or mass."]}, "no_result": {"HSE06": "It wasn't run in this cell."}}, "run_times": ["PBEsol relaxation of a doped cell in VASP, 8 runs (72 atoms): 880 to 2,990 s each on 8 vCPUs (AMD EPYC, Intel Xeon).", "r²SCAN+rVV10 relaxation of a doped cell in VASP, 4 runs (72 to 96 atoms): 2,110 to 7,527 s each on 32 vCPUs (AMD EPYC, Intel Xeon).", "r²SCAN bands of the doped cell in VASP, 2 runs (96 atoms): 2,999 to 3,893 s each on 32 vCPUs (AMD EPYC).", "r²SCAN bands of the undoped cell in VASP (96 atoms): 1,304 s on 32 vCPUs (Intel Xeon).", "r²SCAN bands of the undoped cell with carriers in a uniform background in VASP (96 atoms): 1,273 s on 32 vCPUs (AMD EPYC).", "TASK bands of the doped cell in VASP (96 atoms): 3,020 s on 32 vCPUs (AMD EPYC).", "TASK bands of the undoped cell in VASP (96 atoms): 1,412 s on 32 vCPUs (Intel Xeon).", "TASK bands of the undoped cell with carriers in a uniform background in VASP (96 atoms): 1,397 s on 32 vCPUs (Intel Xeon).", "LAK bands of the doped cell in VASP (96 atoms): 4,418 s on 32 vCPUs (AMD EPYC).", "LAK bands of the undoped cell in VASP (96 atoms): 1,447 s on 32 vCPUs (Intel Xeon).", "LAK bands of the undoped cell with carriers in a uniform background in VASP (96 atoms): 1,362 s on 32 vCPUs (AMD EPYC).", "r²SCAN+rVV10 stress of the doped cell in VASP (96 atoms): 3,971 s on 32 vCPUs (Intel Xeon).", "r²SCAN+rVV10 stress of the undoped cell in VASP (96 atoms): 1,440 s on 32 vCPUs (AMD EPYC)."]}